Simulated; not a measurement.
{"formula": "Li5NbO5", "space_group": "C2/c", "property": "Seebeck coefficient against doping and temperature", "of": {"carriers": "electrons"}, "method": {"name": "Boltzmann equation at a constant relaxation time, on HSE06's bands with spin–orbit coupling, as our own script fitted them to its levels and r²SCAN's", "program": "The DFT code and BoltzTraP2 26.3.1", "known_error": "In our only tests with gaps over 1 eV in r²SCAN, on three oxides and TiCoSb, whose gaps reach 2.2 eV, it fell short of all 14 measured coefficients, typically by a third. Our checks add no k-points between the lines that a note describes, so a value can occasionally be off by several times what they show, above all where many bands cross near an edge, as in a supercell."}, "notes": ["Each mass is that of one parabolic band with as many electrons and the same conductivity or Seebeck coefficient.", "The values without an axis are for grains of all orientations side by side. In so low a symmetry the axes are the conductivity's principal ones, which are found anew at each doping and temperature.", "While one sign of carrier conducts, the coefficient depends on how the relaxation time changes with energy, and not on its length. The second set of values has scattering in proportion to the density of states, which in doped crystals missed measurements by more, nearly always falling short, and sometimes had the wrong sign.", "The highest power factor is sought among the dopings of 10¹⁷ to 10²¹ per cm³ that give the coefficient the carriers' own sign, and leave the Fermi level within 0.5 eV of the gap.", "Doping only moves the Fermi level in the static crystal's bands, which is crude at 10²¹ per cm³. Phonon drag and polarons are left out, and whether the crystal can be so doped or so heated isn't calculated.", "The remaining notes are on the crystal's structure and ground state.", "In a wide-gap oxide of Ti, V, Nb, Ta, Mo or W, the gap in r²SCAN is typically 0 to 15% below the measured edge of absorption, by our tests."], "caution": "The crystal's structure or ground state is in some doubt; see the notes after the results.", "structure": {"cell": {"a": 5.66, "b": 9.209, "c": 8.948, "beta": 104.25}, "sites": [["Li", "4e", 0, 0.1694, 0.25], ["Li", "8f", 0.1243, 0.3253, 0.0598], ["Li", "8f", 0.1583, 0.1138, 0.5422], ["Nb", "4e", 0, 0.5872, 0.25], ["O", "4e", 0, 0.3852, 0.25], ["O", "8f", 0.1584, 0.3306, 0.6064], ["O", "8f", 0.1863, 0.1123, 0.0878]], "relaxed_in": "r²SCAN", "starting_structure": "a calculated one from the Alexandria database"}, "values": {"net_doping_per_cm3": [1e+18, 1e+19, 1e+20, 1e+21], "seebeck_coefficient_microvolt_per_K": {"300 K": [-480, -285, -113, -45], "600 K": [-583, -386, -202, -89], "900 K": [-671, -473, -283, -135]}, "seebeck_coefficient_with_scattering_by_density_of_states_microvolt_per_K": {"300 K": [-428, -234, -66, 39], "600 K": [-514, -317, -128, 23], "900 K": [-584, -386, -192, -21]}, "seebeck_coefficient_by_axis_microvolt_per_K": {"best conducting": {"300 K": [-474, -278, -103, -66], "600 K": [-564, -366, -212, -122], "900 K": [-703, -506, -316, -168]}, "second": {"300 K": [-484, -289, -118, -33], "600 K": [-587, -390, -179, -71], "900 K": [-663, -466, -273, -117]}, "third": {"300 K": [-484, -289, -120, -27], "600 K": [-601, -404, -215, -55], "900 K": [-641, -443, -251, -99]}}, "conductivity_over_relaxation_time_1e18_per_ohm_m_s": {"300 K": [0.029, 0.28, 2.6, 12], "600 K": [0.022, 0.21, 1.9, 10], "900 K": [0.013, 0.13, 1.2, 7.9]}, "conductivity_over_relaxation_time_by_axis_1e18_per_ohm_m_s": {"best conducting": {"300 K": [0.033, 0.33, 2.8, 16], "600 K": [0.023, 0.22, 2.0, 13], "900 K": [0.015, 0.14, 1.4, 10]}, "second": {"300 K": [0.028, 0.28, 2.6, 12], "600 K": [0.022, 0.21, 1.9, 9.7], "900 K": [0.013, 0.13, 1.2, 7.3]}, "third": {"300 K": [0.025, 0.25, 2.3, 9.2], "600 K": [0.021, 0.2, 1.9, 7.7], "900 K": [0.012, 0.12, 1.1, 5.9]}}, "fermi_level_above_the_conduction_band_bottom_eV": {"300 K": [-0.08, -0.02, 0.07, 0.25], "600 K": [-0.23, -0.1, 0.03, 0.21], "900 K": [-0.42, -0.24, -0.06, 0.15]}, "conductivity_mass_in_electron_masses": {"300 K": [0.98, 0.99, 1.1, 2.3], "600 K": [1.3, 1.3, 1.5, 2.8], "900 K": [2.1, 2.1, 2.3, 3.6]}, "seebeck_mass_in_electron_masses": {"300 K": [0.9, 0.9, 0.9, 1.5], "600 K": [1.0, 1.0, 1.1, 1.6], "900 K": [1.3, 1.3, 1.4, 1.8]}, "highest_power_factor_over_relaxation_time_1e10_W_per_m_K2_s": {"300 K": 3.5, "600 K": 8.6, "900 K": 14}, "doping_at_that_power_factor_per_cm3": {"300 K": 6e+19, "600 K": 3e+20, "900 K": 8e+20}, "seebeck_coefficient_at_that_power_factor_microvolt_per_K": {"300 K": -148, "600 K": -141, "900 K": -148}, "gap_of_these_bands_eV": 5.54}, "ground_state": {"method": "r²SCAN", "program": "dft", "energy_above_hull_meV_per_atom": 32, "magnetic_order": "none"}, "notes_on_the_results": {"notes": ["The bands are r²SCAN's, corrected by a fit to HSE06's own levels at 38 k-points. Near the edges the fit misses a point that is left out of it by about 3 meV, on average.", "The bands have a gap of 5.54 eV, against a gap of 4.45 eV in r²SCAN with spin–orbit coupling.", "Within 0.3 eV of their bottom, the conduction bands have minima at Γ (one valley) and at Γ (one valley, 0.24 eV higher).", "The sums count the calculated bands' states within 1.2 eV of the band edges, with BoltzTraP2's limit on the Fermi function's argument (fd._FD_XMAX) set to 60. For the second set, our script finds the mean squared velocity at each energy in bins of 0.005 meV, on up to eight randomly shifted k-meshes.", "BoltzTraP2 interpolated the bands from 504 k-points that symmetry leaves distinct, and misses further points near the edges by about 1 meV. The crystal's lattice planes lie up to 8.7 Å apart, so each k-point near a band edge was put on a line of 16 across the zone, at right angles to those planes. As a check, the sums were repeated with lines of half as many, and with a Fourier series that is smoother from one line to the next, each time with other random shifts. That changes the given tables of Seebeck coefficients and conductivities by 2% or less, with a coefficient's size taken as at least 86 μV/K and at most 500.", "The remaining notes are on the crystal's structure and ground state.", "Another structure of this formula, one from the Materials Project in space group C2/m, lies 22 meV per atom below the crystal."]}, "run_times": {"this_property": ["r²SCAN+SOC single point with band energies, 4 runs (22 atoms, 45 k-points): from 10 s (bands at 8 k-points) to 30 s (bands at 78 k-points) on 16 vCPUs (AMD EPYC), summing to 89 s.", "Gaussian-process model of a hybrid's correction to the bands, 3 runs: 2 s each on 4 vCPUs (AMD EPYC), summing to 6 s.", "HSE06+SOC single point with band energies, 2 runs (22 atoms, 18 k-points, light settings): 54 s (bands at 12 k-points) and 1.7 min (bands at 18 k-points) on 16 vCPUs (AMD EPYC).", "r²SCAN+SOC single point with band energies, 3 runs (22 atoms, 45 k-points, bands at 110 k-points): 58 to 72 s each on 16 vCPUs (Intel Xeon), summing to 3.1 min.", "BoltzTraP2, band interpolation and Boltzmann transport, 3 runs (22 atoms, 18 bands): from 22 s (256 irreducible k-points) to 34 s (504 irreducible k-points) on 4 vCPUs (AMD EPYC), summing to 85 s.", "BoltzTraP2, band interpolation and search for valleys (22 atoms, 18 bands, 180 irreducible k-points): 3 s on 4 vCPUs (AMD EPYC).", "Together these used 2.0 vCPU-hours."]}}